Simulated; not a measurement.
{"series": "Ce on Al's site in different crystals, at a charge of +1, as a scatterer of heat", "what_changes": "the host, in order of its own conductivity", "about": "These values are gathered from the members' own records, and the series may have further members that aren't given here. A pair of members is compared in the methods that have both. The methods disagree on it if two put it in opposite orders, each by more than any stated margin, and it's otherwise too close to tell if one is within that margin. Signs are counted likewise. A percentage is null where the mean size is within the margin. Agreement between methods doesn't show that they're right.", "quantities": [{"quantity": "the thermal resistivity that 1e20 defects per cm³ add at 300 K, in m K/kW", "methods_and_checks": ["Each value is from VASP's force constants in that method, our T-matrix for one defect, and phono3py's Boltzmann equation, with our own sum over the three lowest branches. HSE06 and PBEsol take part of their force constants from r²SCAN, so the three aren't independent. Scattering by free carriers is left out, and for dopants that give them the measured added resistivity is typically four times r²SCAN's. For other impurities r²SCAN's is typically off by a factor of 1.6, either way. Both missed our pass mark of 1.5. Defects nearly always lower the conductivity, so the tally of signs says little here."], "members": [{"member": "Al2O3", "r²SCAN": 13.5, "HSE06": 13.9, "PBEsol": 14.0}, {"member": "AlN", "r²SCAN": 6.35, "HSE06": 6.31, "PBEsol": 6.81}], "agreement": {"all methods": {"on_each_member's_sign": {"agree": 2, "disagree": 0}, "on_each_pair's_order": {"agree": 1, "disagree": 0}}, "HSE06 against r²SCAN": {"on_each_member's_sign": {"agree": 2, "disagree": 0}, "on_each_pair's_order": {"agree": 1, "disagree": 0}, "mean_difference": 0.18, "mean_absolute_difference_as_percent_of_the_mean_size": 2.2, "mean_absolute_difference_in_changes_between_members_as_percent_of_their_mean_size": 6.2}, "PBEsol against r²SCAN": {"on_each_member's_sign": {"agree": 2, "disagree": 0}, "on_each_pair's_order": {"agree": 1, "disagree": 0}, "mean_difference": 0.48, "mean_absolute_difference_as_percent_of_the_mean_size": 4.8, "mean_absolute_difference_in_changes_between_members_as_percent_of_their_mean_size": 0.6}}}, {"quantity": "the fall in the conductivity, as a mean over directions, at 300 K with 1e20 defects per cm³, in per cent", "methods_and_checks": ["Each value is from VASP's force constants in that method, our T-matrix for one defect, and phono3py's Boltzmann equation, with our own sum over the three lowest branches. HSE06 and PBEsol take part of their force constants from r²SCAN, so the three aren't independent. Scattering by free carriers is left out, and for dopants that give them the measured added resistivity is typically four times r²SCAN's. For other impurities r²SCAN's is typically off by a factor of 1.6, either way. Both missed our pass mark of 1.5. Defects nearly always lower the conductivity, so the tally of signs says little here."], "members": [{"member": "Al2O3", "r²SCAN": 34.3, "HSE06": 33.8, "PBEsol": 33.5}, {"member": "AlN", "r²SCAN": 68.3, "HSE06": 67.8, "PBEsol": 67.7}], "agreement": {"margin": 1.0, "all methods": {"on_each_member's_sign": {"agree": 2, "disagree": 0}, "on_each_pair's_order": {"agree": 1, "disagree": 0}}, "HSE06 against r²SCAN": {"on_each_member's_sign": {"agree": 2, "disagree": 0}, "on_each_pair's_order": {"agree": 1, "disagree": 0}, "mean_difference": -0.5, "mean_absolute_difference_as_percent_of_the_mean_size": 1.0, "mean_absolute_difference_in_changes_between_members_as_percent_of_their_mean_size": 0.0}, "PBEsol against r²SCAN": {"on_each_member's_sign": {"agree": 2, "disagree": 0}, "on_each_pair's_order": {"agree": 1, "disagree": 0}, "mean_difference": -0.7, "mean_absolute_difference_as_percent_of_the_mean_size": 1.4, "mean_absolute_difference_in_changes_between_members_as_percent_of_their_mean_size": 0.6}}}, {"quantity": "the guest's mean stiffness against being moved alone, as a change in per cent from that of the atom that it replaces", "methods_and_checks": ["Each value is from VASP's force constants in that method, our T-matrix for one defect, and phono3py's Boltzmann equation, with our own sum over the three lowest branches. HSE06 and PBEsol take part of their force constants from r²SCAN, so the three aren't independent. Scattering by free carriers is left out, and for dopants that give them the measured added resistivity is typically four times r²SCAN's. For other impurities r²SCAN's is typically off by a factor of 1.6, either way. Both missed our pass mark of 1.5."], "members": [{"member": "Al2O3", "r²SCAN": 34.0, "HSE06": 37.0, "PBEsol": 35.0}, {"member": "AlN", "r²SCAN": -5.0, "HSE06": 0.0, "PBEsol": -5.0}], "agreement": {"margin": 2.0, "all methods": {"on_each_member's_sign": {"agree": 1, "disagree": 0, "too_close_to_tell": 1}, "on_each_pair's_order": {"agree": 1, "disagree": 0}}, "HSE06 against r²SCAN": {"on_each_member's_sign": {"agree": 1, "disagree": 0, "too_close_to_tell": 1}, "on_each_pair's_order": {"agree": 1, "disagree": 0}, "mean_difference": 4.0, "mean_absolute_difference_as_percent_of_the_mean_size": 20.5, "mean_absolute_difference_in_changes_between_members_as_percent_of_their_mean_size": 5.1}, "PBEsol against r²SCAN": {"on_each_member's_sign": {"agree": 2, "disagree": 0}, "on_each_pair's_order": {"agree": 1, "disagree": 0}, "mean_difference": 0.5, "mean_absolute_difference_as_percent_of_the_mean_size": 2.6, "mean_absolute_difference_in_changes_between_members_as_percent_of_their_mean_size": 2.6}}}]}